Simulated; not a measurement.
{"formula": "Co7Ni2Ir", "space_group": "C2/m", "property": "magnetic ground state among collinear orders", "method": {"name": "r²SCAN", "program": "dft", "known_error": "On metals of V to Ni other than oxides and halides in our tests, it told rightly whether a magnet has a net moment or is an antiferromagnet in 82 of 96, made strong magnets' net moments 14% too large on average, and gave moments to 13 of 22 that have no magnetic order. Its competing phases and elements may have used any of our builds. Put on one zero, their energies agreed within 0.13 meV per atom in nine of ten, but about one magnetic run in fifty ended in another state."}, "notes": ["The moments are spins alone, and a site's is that within a sphere whose radius is about 0.4 of its atom's shortest bond.", "A label such as Co1 counts that element's sites, in the structure's order.", "The values with spin–orbit coupling rest on a further run, with no atom moved and the spins started along c. All the others leave it out.", "Moments that are too large can reverse the polarisation's sign, as they do in iron.", "r²SCAN puts the magnetic metals Cr, Fe and Co too low in energy beside many of their compounds, so one that has been made can seem unstable, most of all where that element is among its competing phases.", "In our tests r²SCAN made most magnetic metals' net moments too large, a few by over half. A weak moment can be several times too large, and even a large one may not be real."], "caution": "Some of these results are doubtful; see the notes after them.", "values": {"magnetic_order": "ferromagnetic", "kind_of_order_is_decided_in_this_method": true, "net_moment_μB_per_formula_unit": 15.23, "magnetisation_T": 1.59, "site_moments_μB": {"Co1": 1.99, "Co2": 2.02, "Co3": 1.98, "Co4": 1.98, "Ni": 0.77, "Ir": 0.69}, "spin_polarisation_at_fermi_level_percent": -65, "with_spin_orbit": {"sizes_of_spin_moments_μB": {"Co": 2.0, "Ni": 0.78, "Ir": 0.66}, "net_spin_moment_μB_per_formula_unit": 15.23}, "without_it_on_the_same_k_points": {"sizes_of_spin_moments_μB": {"Co": 2.0, "Ni": 0.78, "Ir": 0.7}, "net_spin_moment_μB_per_formula_unit": 15.29}, "list_of_orders": [{"order": "parallel spins", "energy_meV_per_magnetic_atom": 0}, {"order": "spins opposed in none of the Co3–Ni pairs at 2.44 Å, none of the Co4–Ni pairs at 2.45 Å, none of the Co1–Co4 pairs at 2.46 Å, all of the Ni–Ni pairs at 2.46 Å and none of the Co2–Co2 pairs at 2.46 Å (no moment on Ir)", "energy_meV_per_magnetic_atom": 69}, {"order": "spins opposed in none of the Co3–Ni pairs at 2.44 Å, none of the Co4–Ni pairs at 2.45 Å, none of the Co1–Co4 pairs at 2.46 Å, none of the Ni–Ni pairs at 2.46 Å and all of the Co2–Co2 pairs at 2.46 Å (no moment on Ir)", "energy_meV_per_magnetic_atom": 88}, {"order": "spins opposed in all of the Co3–Ni pairs at 2.44 Å, none of the Co4–Ni pairs at 2.45 Å, none of the Co1–Co4 pairs at 2.46 Å, none of the Ni–Ni pairs at 2.46 Å and none of the Co2–Co2 pairs at 2.46 Å (0.4 μB on Ir)", "energy_meV_per_magnetic_atom": 156}]}, "structure": {"cell": {"a": 13.172, "b": 2.559, "c": 6.884, "beta": 105.13}, "sites": [["Co", "2a", 0, 0, 0], ["Co", "4i", 0.2017, 0, 0.6002], ["Co", "4i", 0.3964, 0, 0.7084], ["Co", "4i", 0.398, 0, 0.189], ["Ni", "4i", 0.2024, 0, 0.1012], ["Ir", "2c", 0, 0, 0.5]], "relaxed_in": "r²SCAN", "starting_structure": "a calculated one from the Alexandria database"}, "ground_state": {"method": "r²SCAN", "program": "dft", "energy_above_hull_meV_per_atom": 58}, "notes_on_the_results": {"notes": ["By their coarse meshes of k-points, the list's energies can be several meV off.", "The polarisation is averaged over about 0.1 eV, and is negative since it favours the minority spin.", "This is the lowest state found from 44 collinear starts. The list's distances and energies, per Co or Ni atom, are from rougher runs with fewer k-points, on the structure relaxed from parallel spins. With the two compared states relaxed and with the full k-points, the best other state lies 59 meV per Co or Ni atom higher. The list leaves out further states, from +104 up."]}}